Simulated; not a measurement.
{"formula": "Cu2MgO4", "space_group": "P3m1", "property": "electric field gradients and quadrupole couplings", "method": {"name": "r²SCAN", "program": "dft", "known_error": "In our tests on 74 crystals, none a known magnet or with a U, 83 quadrupole couplings lay typically 10% from the measured ones, but small ones can be far off, and in four salts with nearly degenerate d orbitals Fe's Mössbauer splittings were mostly 1.6 to 3 times too large."}, "notes": ["The gradients are for atoms at rest. Vzz is the tensor's principal value of largest size. A coupling is the size of eQVzz/h, for the isotope's tabulated quadrupole moment Q (Stone, IAEA, INDC(NDS)-0833, 2021). A site's number counts its element's sites in the structure's order.", "The gradients are those of the magnetic state, whose order, uneven filling of the orbitals or slight distortion can give a site a gradient or an asymmetry that the structure's symmetry forbids. Where it makes a site's atoms differ, the largest is given. An NQR line leaves out the hyperfine field of that order, which would split it.", "The remaining notes are on the crystal's structure and ground state.", "Without a U, r²SCAN can turn an insulating oxide or halide with moments into a metal.", "r²SCAN can give a metal moments that are too large, or that the real one lacks, and can choose the wrong order."], "caution": "The crystal's structure or ground state is in some doubt; see the notes after the results.", "values": {"sites": {"Cu1": {"Vzz_1e21_V_per_m2": 2.77, "asymmetry": 0.0, "Vzz_axis": "along c (towards a neighbouring O)", "isotope": "63Cu", "quadrupole_coupling_size_MHz": 14.7, "highest_NQR_line_MHz": 7.36}, "Cu2": {"Vzz_1e21_V_per_m2": -0.86, "asymmetry": 0.0, "Vzz_axis": "along c", "isotope": "63Cu", "quadrupole_coupling_size_MHz": 4.59, "highest_NQR_line_MHz": 2.29}, "Cu3": {"Vzz_1e21_V_per_m2": 2.0, "asymmetry": 0.0, "Vzz_axis": "along c (towards a neighbouring O)", "isotope": "63Cu", "quadrupole_coupling_size_MHz": 10.6, "highest_NQR_line_MHz": 5.32}, "Cu4": {"Vzz_1e21_V_per_m2": 4.09, "asymmetry": 0.16, "Vzz_axis": "towards a neighbouring O", "isotope": "63Cu", "quadrupole_coupling_size_MHz": 21.7, "highest_NQR_line_MHz": 10.9}, "Cu5": {"Vzz_1e21_V_per_m2": 2.45, "asymmetry": 0.22, "Vzz_axis": "towards a neighbouring O", "isotope": "63Cu", "quadrupole_coupling_size_MHz": 13.0, "highest_NQR_line_MHz": 6.56}, "Cu6": {"Vzz_1e21_V_per_m2": -0.57, "asymmetry": 0.25, "Vzz_axis": "at 47° to its shortest bond (to O)", "isotope": "63Cu", "quadrupole_coupling_size_MHz": 3.02, "highest_NQR_line_MHz": 1.53}, "Mg1": {"Vzz_1e21_V_per_m2": 0.48, "asymmetry": 0.0, "isotope": "25Mg", "quadrupole_coupling_size_MHz": 2.3, "highest_NQR_line_MHz": 0.69}, "Mg2": {"Vzz_1e21_V_per_m2": -0.69, "asymmetry": 0.0, "isotope": "25Mg", "quadrupole_coupling_size_MHz": 3.34, "highest_NQR_line_MHz": 1.0}, "Mg3": {"Vzz_1e21_V_per_m2": 0.24, "asymmetry": 0.0, "isotope": "25Mg", "quadrupole_coupling_size_MHz": 1.18, "highest_NQR_line_MHz": 0.353}, "Mg4": {"Vzz_1e21_V_per_m2": 0.54, "asymmetry": 0.0, "isotope": "25Mg", "quadrupole_coupling_size_MHz": 2.62, "highest_NQR_line_MHz": 0.786}, "Mg5": {"Vzz_1e21_V_per_m2": 0.54, "asymmetry": 0.0, "isotope": "25Mg", "quadrupole_coupling_size_MHz": 2.61, "highest_NQR_line_MHz": 0.784}, "Mg6": {"Vzz_1e21_V_per_m2": -0.72, "asymmetry": 0.0, "isotope": "25Mg", "quadrupole_coupling_size_MHz": 3.45, "highest_NQR_line_MHz": 1.03}, "O1": {"Vzz_1e21_V_per_m2": 6.8, "asymmetry": 0.0, "isotope": "17O", "quadrupole_coupling_size_MHz": 4.21, "highest_NQR_line_MHz": 1.26}, "O2": {"Vzz_1e21_V_per_m2": -1.65, "asymmetry": 0.0, "isotope": "17O", "quadrupole_coupling_size_MHz": 1.02, "highest_NQR_line_MHz": 0.306}, "O3": {"Vzz_1e21_V_per_m2": -1.45, "asymmetry": 0.0, "isotope": "17O", "quadrupole_coupling_size_MHz": 0.896, "highest_NQR_line_MHz": 0.269}, "O4": {"Vzz_1e21_V_per_m2": 5.9, "asymmetry": 0.0, "isotope": "17O", "quadrupole_coupling_size_MHz": 3.65, "highest_NQR_line_MHz": 1.1}, "O5": {"Vzz_1e21_V_per_m2": -1.91, "asymmetry": 0.0, "isotope": "17O", "quadrupole_coupling_size_MHz": 1.18, "highest_NQR_line_MHz": 0.355}, "O6": {"Vzz_1e21_V_per_m2": -1.71, "asymmetry": 0.0, "isotope": "17O", "quadrupole_coupling_size_MHz": 1.06, "highest_NQR_line_MHz": 0.317}, "O7": {"Vzz_1e21_V_per_m2": -2.49, "asymmetry": 0.3, "isotope": "17O", "quadrupole_coupling_size_MHz": 1.54, "highest_NQR_line_MHz": 0.455}, "O8": {"Vzz_1e21_V_per_m2": -10.4, "asymmetry": 0.43, "isotope": "17O", "quadrupole_coupling_size_MHz": 6.46, "highest_NQR_line_MHz": 1.87}, "O9": {"Vzz_1e21_V_per_m2": -8.04, "asymmetry": 0.33, "isotope": "17O", "quadrupole_coupling_size_MHz": 4.98, "highest_NQR_line_MHz": 1.46}, "O10": {"Vzz_1e21_V_per_m2": -9.65, "asymmetry": 0.36, "isotope": "17O", "quadrupole_coupling_size_MHz": 5.97, "highest_NQR_line_MHz": 1.75}, "O11": {"Vzz_1e21_V_per_m2": -9.38, "asymmetry": 0.2, "isotope": "17O", "quadrupole_coupling_size_MHz": 5.81, "highest_NQR_line_MHz": 1.73}, "O12": {"Vzz_1e21_V_per_m2": -1.73, "asymmetry": 0.5, "isotope": "17O", "quadrupole_coupling_size_MHz": 1.07, "highest_NQR_line_MHz": 0.307}}}, "structure": {"cell": {"a": 5.862, "c": 14.287}, "sites": [["Cu", "1a", 0, 0, 0], ["Cu", "1a", 0, 0, 0.3801], ["Cu", "1b", "1/3", "2/3", 0.6681], ["Cu", "3d", 0.1671, 0.8329, 0.2137], ["Cu", "3d", 0.5009, 0.4991, 0.8808], ["Cu", "3d", 0.8339, 0.1661, 0.548], ["Mg", "1a", 0, 0, 0.7618], ["Mg", "1b", "1/3", "2/3", 0.0504], ["Mg", "1b", "1/3", "2/3", 0.4259], ["Mg", "1c", "2/3", "1/3", 0.0941], ["Mg", "1c", "2/3", "1/3", 0.3361], ["Mg", "1c", "2/3", "1/3", 0.7159], ["O", "1a", 0, 0, 0.1347], ["O", "1a", 0, 0, 0.6216], ["O", "1b", "1/3", "2/3", 0.2882], ["O", "1b", "1/3", "2/3", 0.8038], ["O", "1c", "2/3", "1/3", 0.4752], ["O", "1c", "2/3", "1/3", 0.9547], ["O", "3d", 0.1503, 0.8497, 0.4687], ["O", "3d", 0.1781, 0.8219, 0.9574], ["O", "3d", 0.4876, 0.5124, 0.1392], ["O", "3d", 0.5105, 0.4895, 0.6245], ["O", "3d", 0.8195, 0.1805, 0.8056], ["O", "3d", 0.85, 0.15, 0.2936]], "relaxed_in": "r²SCAN", "starting_structure": "a calculated one from the Materials Project"}, "ground_state": {"method": "r²SCAN", "program": "dft", "energy_above_hull_meV_per_atom": 60, "magnetic_order": "ferrimagnetic", "kind_of_order_is_decided_in_this_method": false}, "notes_on_the_results": {"notes": ["By Löwdin's projections, Cu1's d orbitals hold 9.19 electrons, and dxy + dx²−y² − (dxz + dyz)/2 − dz² is +0.05, with z along the axis of Vzz; Cu4's d orbitals hold 9.00 electrons, and dxy + dx²−y² − (dxz + dyz)/2 − dz² is +0.01, with z along the axis of Vzz; Cu5's d orbitals hold 9.01 electrons, and dxy + dx²−y² − (dxz + dyz)/2 − dz² is 0.00, with z along the axis of Vzz. These counts move charge from anions to cations, so they compare only between sites with like neighbours, and to about 0.03 electron. A positive imbalance makes Vzz more positive, but uneven p orbitals, which aren't counted, often outweigh it.", "At Mg1, Mg2, Mg3, Mg4, Mg5, Mg6, O1, O2, O3, O4, O5, O6, O7, O8, O9, O10, O11 and O12, a coarser mesh of k-points may change the gradient by up to a quarter, or by 0.04 × 10²¹ V/m² where it is small.", "The remaining notes are on the crystal's structure and ground state.", "Another structure of this formula, one from the Materials Project in space group I4_1/a, lies 49 meV per atom below the crystal.", "The magnetic order is undecided, since the lowest states are too close to rank with confidence."]}, "run_times": {"this_property": ["r²SCAN single point with electric field gradients, 2 runs (42 atoms, spin-polarised): 2.6 min (144 k-points) and 3.4 min (243 k-points) on 16 vCPUs (Intel Xeon).", "r²SCAN single point (42 atoms, 288 k-points, spin-polarised): 12 min on 16 vCPUs (Intel Xeon).", "Together these used 4.8 vCPU-hours."]}}